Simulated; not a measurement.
{"formula": "Sr3Cr(BO3)3", "space_group": "R-3", "property": "a calculation that gave no result", "of": {"calculation": "magnetocrystalline anisotropy", "settings": {"functional": "r2SCAN", "self-consistent": false}}, "method": {"name": "magnetocrystalline anisotropy, for the crystal as relaxed in r²SCAN+U (U = 1 eV on Cr)", "program": "dft"}, "notes": ["The remaining notes are on the crystal's structure and ground state.", "In our tests on oxides, the gap in r²SCAN with a U missed measured ones by 0.5 eV on average, and was about as often too wide as too narrow.", "r²SCAN+U can choose the wrong magnetic order, or give one to a crystal that really has none."], "caution": "The crystal's structure or ground state is in some doubt; see the notes after the results.", "structure": {"cell": {"a": 11.969, "c": 9.011}, "sites": [["Sr", "18f", 0.0391, 0.4722, 0.3049], ["Cr", "3a", 0, 0, 0], ["Cr", "3b", 0, 0, 0.5], ["B", "18f", 0.054, 0.1845, 0.232], ["O", "18f", 0.0101, 0.2639, 0.1842], ["O", "18f", 0.0257, 0.8801, 0.1374], ["O", "18f", 0.0482, 0.1578, 0.3824]], "relaxed_in": "r²SCAN+U (U = 1 eV on Cr)", "starting_structure": "a guess, made by putting other elements into another crystal's structure, and relaxing or resizing it with learned potentials"}, "ground_state": {"method": "r²SCAN+U", "program": "dft", "energy_above_hull_meV_per_atom": 0, "magnetic_order": "ferromagnetic", "kind_of_order_is_decided_in_this_method": false}, "notes_on_the_results": {"notes": ["The anisotropy is not settled, since the spins' response to spin–orbit coupling comes out unstable in second variation. Self-consistent runs, which don't need that response, weren't made. An unstable response may be the method's fault, or the calculated collinear order may be no minimum.", "The remaining notes are on the crystal's structure and ground state.", "The magnetic order is undecided, since the lowest states are too close to rank with confidence."]}, "run_times": {"this_calculation": ["r²SCAN single point with force-theorem magnetic anisotropy, stopped by an error, 3 runs (32 atoms, 3×3×3 k-mesh, spin-polarised): 35 to 50 s each on 16 vCPUs (AMD EPYC), summing to 2.1 min.", "r²SCAN single point (32 atoms, 3×3×3 k-mesh, spin-polarised): 34 s on 4 vCPUs (AMD EPYC).", "pymatgen, Ewald sums of magnetic dipoles: 1 s on 4 vCPUs (Intel Xeon).", "Together these used 37 vCPU-minutes."]}}